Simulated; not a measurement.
{"formula": "DyCl3", "space_group": "Cmcm", "property": "shifts of the vibrations at Γ with pressure", "method": {"name": "harmonic modes at Γ, from force constants by displacements in r²SCAN+rVV10, in cells with 2% less and more volume, with the shape and atoms relaxed", "program": "Our DFT code, with our own scripts for the modes and their slopes", "known_error": "In our tests on 14 insulators without moments, half of 62 measured slopes, all under 10 cm⁻¹ per GPa, were met within 0.4, and nine in ten within 1.1."}, "notes": ["A Grüneisen parameter is −d ln ν/d ln V, and a slope is that times the frequency over the bulk modulus, both at zero pressure and 0 K.", "In our tests, two codes' Grüneisen parameters differed by up to 0.15 for lines above 170 cm⁻¹, and mostly by up to 0.4 for those from 90 to 150, and none under 90 was compared. For a line near 90 cm⁻¹ that pressure softens fast, they were −5.9 and −4.4.", "Polar modes are taken at their transverse frequencies.", "Our tests of these vibrations against measurement had no crystal with a partly filled 4f shell in the core.", "The remaining notes are on the crystal's structure and ground state.", "Dy is calculated as trivalent, with its 4f electrons held in the core, so their moment and levels are left out. Its PAW file is pslibrary's, regenerated with an added f projector that was set by agreement with VASP.", "The gap in r²SCAN+rVV10 is usually too narrow, but the 4f levels that are left out, above all Pr's and Tb's, can really lie inside a wide gap, and make the real one narrower still."], "values": {"highest_mode_slope_cm-1_per_GPa": 4.0, "highest_mode_gruneisen_parameter": 0.35, "least_gruneisen_parameter_of_modes_from_50_cm-1": 0.21, "modes": [{"frequency_cm-1": 65, "symmetry": "Ag", "allowed_in": "Raman", "gruneisen_parameter": 1.0, "slope_cm-1_per_GPa": 2.5, "kinetic_energy_and_motion": "Dy 81%, Cl 19%"}, {"frequency_cm-1": 77, "symmetry": "B1g", "allowed_in": "Raman", "gruneisen_parameter": 0.8, "slope_cm-1_per_GPa": 2.4, "kinetic_energy_and_motion": "Dy 88%"}, {"frequency_cm-1": 100, "symmetry": "B3g", "allowed_in": "Raman", "gruneisen_parameter": 1.7, "slope_cm-1_per_GPa": 6.8, "kinetic_energy_and_motion": "Dy 58%, Cl 42%"}, {"frequency_cm-1": 120, "symmetry": "B1u", "allowed_in": "infrared", "gruneisen_parameter": 2.0, "slope_cm-1_per_GPa": 9.4, "kinetic_energy_and_motion": "Cl 82%, Dy 18%"}, {"frequency_cm-1": 130, "symmetry": "B3g", "allowed_in": "Raman", "gruneisen_parameter": 0.9, "slope_cm-1_per_GPa": 4.7, "kinetic_energy_and_motion": "Cl 78%, Dy 22%"}, {"frequency_cm-1": 133, "symmetry": "B1u", "allowed_in": "infrared", "gruneisen_parameter": 1.1, "slope_cm-1_per_GPa": 5.6, "kinetic_energy_and_motion": "Cl 83%, Dy 17%"}, {"frequency_cm-1": 141, "symmetry": "Au", "allowed_in": "neither Raman nor infrared", "gruneisen_parameter": 1.4, "slope_cm-1_per_GPa": 7.8, "kinetic_energy_and_motion": "Cl 100%"}, {"frequency_cm-1": 164, "symmetry": "B3u", "allowed_in": "infrared", "gruneisen_parameter": 0.9, "slope_cm-1_per_GPa": 6.0, "kinetic_energy_and_motion": "Cl 63%, Dy 37%; stretches Dy–Cl"}, {"frequency_cm-1": 185, "symmetry": "B1g", "allowed_in": "Raman", "gruneisen_parameter": 0.83, "slope_cm-1_per_GPa": 6.1, "kinetic_energy_and_motion": "Cl 100%"}, {"frequency_cm-1": 190, "symmetry": "B2u", "allowed_in": "infrared", "gruneisen_parameter": 0.59, "slope_cm-1_per_GPa": 4.4, "kinetic_energy_and_motion": "Cl 77%, Dy 23%"}, {"frequency_cm-1": 194, "symmetry": "B2g", "allowed_in": "Raman", "gruneisen_parameter": 0.88, "slope_cm-1_per_GPa": 6.7, "kinetic_energy_and_motion": "Cl 100%"}, {"frequency_cm-1": 197, "symmetry": "B3g", "allowed_in": "Raman", "gruneisen_parameter": 0.82, "slope_cm-1_per_GPa": 6.4, "kinetic_energy_and_motion": "Cl 99%"}, {"frequency_cm-1": 206, "symmetry": "B3u", "allowed_in": "infrared", "gruneisen_parameter": 0.76, "slope_cm-1_per_GPa": 6.2, "kinetic_energy_and_motion": "Cl 97%"}, {"frequency_cm-1": 213, "symmetry": "B1g", "allowed_in": "Raman", "gruneisen_parameter": 0.64, "slope_cm-1_per_GPa": 5.4, "kinetic_energy_and_motion": "Cl 88%; stretches Dy–Cl"}, {"frequency_cm-1": 214, "symmetry": "Ag", "allowed_in": "Raman", "gruneisen_parameter": 0.52, "slope_cm-1_per_GPa": 4.5, "kinetic_energy_and_motion": "Cl 87%"}, {"frequency_cm-1": 224, "symmetry": "B1u", "allowed_in": "infrared", "gruneisen_parameter": 0.63, "slope_cm-1_per_GPa": 5.6, "kinetic_energy_and_motion": "Cl 95%; stretches Dy–Cl"}, {"frequency_cm-1": 237, "symmetry": "B3g", "allowed_in": "Raman", "gruneisen_parameter": 0.88, "slope_cm-1_per_GPa": 8.2, "kinetic_energy_and_motion": "Cl 81%, Dy 19%; stretches Dy–Cl"}, {"frequency_cm-1": 249, "symmetry": "B2u", "allowed_in": "infrared", "gruneisen_parameter": 0.21, "slope_cm-1_per_GPa": 2.0, "kinetic_energy_and_motion": "Cl 83%, Dy 17%; stretches Dy–Cl"}, {"frequency_cm-1": 261, "symmetry": "Ag", "allowed_in": "Raman", "gruneisen_parameter": 0.53, "slope_cm-1_per_GPa": 5.5, "kinetic_energy_and_motion": "Cl 95%"}, {"frequency_cm-1": 265, "symmetry": "Ag", "allowed_in": "Raman", "gruneisen_parameter": 0.51, "slope_cm-1_per_GPa": 5.4, "kinetic_energy_and_motion": "Cl 99%; stretches Dy–Cl"}, {"frequency_cm-1": 283, "symmetry": "B2u", "allowed_in": "infrared", "gruneisen_parameter": 0.35, "slope_cm-1_per_GPa": 4.0, "kinetic_energy_and_motion": "Cl 100%; stretches Dy–Cl"}], "bulk_modulus_GPa": 25, "percent_change_of_axes_for_1_percent_of_volume": {"a": 0.05, "b": 0.78, "c": 0.17}}, "structure": {"cell": {"a": 3.781, "b": 11.759, "c": 8.444}, "sites": [["Dy", "4c", 0, 0.2427, 0.25], ["Cl", "4c", 0, 0.5848, 0.25], ["Cl", "8f", 0, 0.1477, 0.5664]], "relaxed_in": "r²SCAN+rVV10", "starting_structure": "a measured one from the Crystallography Open Database"}, "ground_state": {"method": "r²SCAN+rVV10", "program": "our DFT code", "energy_above_hull_meV_per_atom": 0, "magnetic_order_without_4f_moments": "none"}, "notes_on_the_results": {"notes": ["A separate calculation of its harmonic spectrum, by frozen waves, found no imaginary mode at its own wavevectors."]}, "run_times": {"this_property": ["Our DFT code, r²SCAN+rVV10 relaxation in a fixed cell, 6 runs (8 atoms, 240 k-points): from 7 s (2 steps) to 14 s (4 steps) on 16 vCPUs (AMD EPYC), summing to 67 s.", "Our DFT code, r²SCAN+rVV10 finite-difference Γ-point phonons with their ground state, 3 runs (8 atoms, 48 k-points): 2.1 to 2.6 min each on 16 vCPUs (Intel Xeon), summing to 6.9 min.", "Together these used 2.1 vCPU-hours."]}}